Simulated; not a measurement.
{"formula": "Na2Ca2(CO3)3", "space_group": "Amm2", "property": "Raman spectrum", "method": {"name": "harmonic modes at Γ, from force constants, Born charges and Raman tensors by perturbation theory in r²SCAN, with Placzek's formula for a powder's areas at 532 nm and 300 K, off resonance", "program": "The DFT code, with our own scripts for the modes, their symmetries and their areas", "known_error": "In our tests on 40 insulators, half of 110 measured Raman lines were met within 1.4%, and nine in ten within 7%; the line of largest area was the one that is measured strongest in 8 of 10 crystals (whose spectra we took from memory), and no efficiency was set against a measured one."}, "notes": ["Strongest means of largest area. Widths aren't calculated, and a narrow line may stand taller.", "Only a few kinds of bond are examined in naming a mode's motion, so it may also stretch others.", "Stability away from Γ wasn't calculated.", "The remaining notes are on the crystal's structure and ground state.", "The gap in r²SCAN is typically 20 to 30% too narrow, by our tests."], "values": {"lines_allowed_by_symmetry": 45, "strongest_line_cm-1": 1102, "strongest_line_percent_of_area": 20, "strongest_line_efficiency_1e-9_per_cm_per_sr": 17, "total_efficiency_1e-9_per_cm_per_sr": 88, "lines": [{"frequency_cm-1": 111, "symmetry": "A2", "area_percent_of_strongest": 5, "kinetic_energy_and_motion": "O 78%, Ca 16%"}, {"frequency_cm-1": 136, "symmetry": "B2", "area_percent_of_strongest": 7, "kinetic_energy_and_motion": "O 89%; turns CO₃ groups"}, {"frequency_cm-1": 137, "symmetry": "B1", "area_percent_of_strongest": 2, "kinetic_energy_and_motion": "O 50%, Na 38%"}, {"frequency_cm-1": 144, "symmetry": "A1", "area_percent_of_strongest": 25, "kinetic_energy_and_motion": "Na 50%, O 29%, Ca 15%"}, {"frequency_cm-1": 159, "symmetry": "B1", "area_percent_of_strongest": "<1", "kinetic_energy_and_motion": "O 65%, Na 16%"}, {"frequency_cm-1": 160, "symmetry": "A1", "area_percent_of_strongest": 6, "kinetic_energy_and_motion": "O 51%, Na 24%, Ca 16%"}, {"frequency_cm-1": 168, "symmetry": "A2", "area_percent_of_strongest": 3, "kinetic_energy_and_motion": "O 70%, Ca 30%; turns CO₃ groups"}, {"frequency_cm-1": 170, "symmetry": "B1", "area_percent_of_strongest": 39, "kinetic_energy_and_motion": "O 46%, Na 42%"}, {"frequency_cm-1": 174, "symmetry": "A2", "area_percent_of_strongest": "<1", "kinetic_energy_and_motion": "O 67%, Ca 33%; turns CO₃ groups"}, {"frequency_cm-1": 181, "symmetry": "B1", "area_percent_of_strongest": 3, "kinetic_energy_and_motion": "O 51%, Na 47%"}, {"frequency_cm-1": 186, "symmetry": "B2", "area_percent_of_strongest": "<1", "kinetic_energy_and_motion": "O 40%, Na 33%, Ca 16%"}, {"frequency_cm-1": 186, "symmetry": "A1", "area_percent_of_strongest": 2, "kinetic_energy_and_motion": "Na 46%, O 41%"}, {"frequency_cm-1": 199, "symmetry": "B2", "area_percent_of_strongest": 3, "kinetic_energy_and_motion": "Na 46%, O 33%"}, {"frequency_cm-1": 203, "symmetry": "A2", "area_percent_of_strongest": 29, "kinetic_energy_and_motion": "O 71%, Ca 21%"}, {"frequency_cm-1": 204, "symmetry": "A1", "area_percent_of_strongest": 12, "kinetic_energy_and_motion": "Ca 35%, Na 31%, O 26%"}, {"frequency_cm-1": 207, "symmetry": "A1", "area_percent_of_strongest": 10, "kinetic_energy_and_motion": "Ca 49%, O 32%"}, {"frequency_cm-1": 209, "symmetry": "B1", "area_percent_of_strongest": 5, "kinetic_energy_and_motion": "O 67%, Ca 19%; turns CO₃ groups"}, {"frequency_cm-1": 219, "symmetry": "B2", "area_percent_of_strongest": 4, "kinetic_energy_and_motion": "O 74%; turns CO₃ groups"}, {"frequency_cm-1": 230, "symmetry": "B1", "area_percent_of_strongest": 7, "kinetic_energy_and_motion": "O 61%, Ca 24%"}, {"frequency_cm-1": 250, "symmetry": "B2", "area_percent_of_strongest": 2, "kinetic_energy_and_motion": "O 45%, Ca 38%"}, {"frequency_cm-1": 251, "symmetry": "A1", "area_percent_of_strongest": 5, "kinetic_energy_and_motion": "Ca 55%, O 26%, Na 16%"}, {"frequency_cm-1": 263, "symmetry": "B2", "area_percent_of_strongest": 22, "kinetic_energy_and_motion": "O 47%, Na 21%, Ca 20%; shifts CO₃ groups"}, {"frequency_cm-1": 268, "symmetry": "A2", "area_percent_of_strongest": 4, "kinetic_energy_and_motion": "O 96%; turns CO₃ groups"}, {"frequency_cm-1": 272, "symmetry": "B1", "area_percent_of_strongest": 34, "kinetic_energy_and_motion": "O 74%, Na 18%; turns CO₃ groups"}, {"frequency_cm-1": 276, "symmetry": "A1", "area_percent_of_strongest": 41, "kinetic_energy_and_motion": "O 87%; turns CO₃ groups"}, {"frequency_cm-1": 294, "symmetry": "B2", "area_percent_of_strongest": 3, "kinetic_energy_and_motion": "Na 33%, O 31%, Ca 30%"}, {"frequency_cm-1": 320, "symmetry": "B2", "area_percent_of_strongest": 1, "kinetic_energy_and_motion": "Ca 36%, O 32%, Na 27%"}, {"frequency_cm-1": 693, "symmetry": "B2", "area_percent_of_strongest": "<1", "kinetic_energy_and_motion": "O 92%; bends CO₃ groups"}, {"frequency_cm-1": 694, "symmetry": "A1", "area_percent_of_strongest": 4, "kinetic_energy_and_motion": "O 93%; bends CO₃ groups"}, {"frequency_cm-1": 709, "symmetry": "A1", "area_percent_of_strongest": 5, "kinetic_energy_and_motion": "O 92%; bends CO₃ groups"}, {"frequency_cm-1": 710, "symmetry": "A2", "area_percent_of_strongest": 6, "kinetic_energy_and_motion": "O 92%; bends CO₃ groups"}, {"frequency_cm-1": 713, "symmetry": "B1", "area_percent_of_strongest": 6, "kinetic_energy_and_motion": "O 92%; bends CO₃ groups"}, {"frequency_cm-1": 731, "symmetry": "B2", "area_percent_of_strongest": 10, "kinetic_energy_and_motion": "O 92%; bends CO₃ groups"}, {"frequency_cm-1": 839, "symmetry": "B1", "area_percent_of_strongest": "<1", "kinetic_energy_and_motion": "C 79%, O 21%; bends CO₃ groups"}, {"frequency_cm-1": 853, "symmetry": "A1", "area_percent_of_strongest": 3, "kinetic_energy_and_motion": "C 78%, O 22%; bends CO₃ groups"}, {"frequency_cm-1": 861, "symmetry": "B2", "area_percent_of_strongest": "<1", "kinetic_energy_and_motion": "C 77%, O 22%; bends CO₃ groups"}, {"frequency_cm-1": 1084, "symmetry": "A1", "area_percent_of_strongest": 53, "kinetic_energy_and_motion": "O 98%; stretches C–O symmetrically"}, {"frequency_cm-1": 1101, "symmetry": "B2", "area_percent_of_strongest": 26, "kinetic_energy_and_motion": "O 100%; stretches C–O symmetrically"}, {"frequency_cm-1": 1102, "symmetry": "A1", "area_percent_of_strongest": 100, "kinetic_energy_and_motion": "O 100%; stretches C–O symmetrically"}, {"frequency_cm-1": 1414, "symmetry": "A1", "area_percent_of_strongest": 4, "kinetic_energy_and_motion": "C 72%, O 28%; stretches C–O antisymmetrically"}, {"frequency_cm-1": 1431, "symmetry": "A2", "area_percent_of_strongest": "<1", "kinetic_energy_and_motion": "C 75%, O 25%; stretches C–O antisymmetrically"}, {"frequency_cm-1": 1444, "symmetry": "B1", "area_percent_of_strongest": 2, "kinetic_energy_and_motion": "C 74%, O 26%; stretches C–O antisymmetrically"}, {"frequency_cm-1": 1483, "symmetry": "A1", "area_percent_of_strongest": 4, "kinetic_energy_and_motion": "C 72%, O 28%; stretches C–O antisymmetrically"}, {"frequency_cm-1": 1493, "symmetry": "B2", "area_percent_of_strongest": 2, "kinetic_energy_and_motion": "C 72%, O 28%; stretches C–O antisymmetrically"}, {"frequency_cm-1": 1529, "symmetry": "B2", "area_percent_of_strongest": 10, "kinetic_energy_and_motion": "C 72%, O 28%; stretches C–O antisymmetrically"}], "optical_modes_by_where_symmetry_allows_them": {"Raman": "7A2", "Raman and infrared": "14A1 + 10B1 + 14B2"}, "mean_electronic_permittivity": 2.46}, "structure": {"cell": {"a": 4.945, "b": 11.005, "c": 7.072}, "sites": [["Na", "2a", 0, 0, 0], ["Na", "2b", 0.5, 0, 0.3114], ["Ca", "4d", 0, 0.2162, 0.3846], ["C", "2a", 0, 0, 0.6123], ["C", "4e", 0.5, 0.2051, 0.0576], ["O", "2a", 0, 0, 0.4273], ["O", "4d", 0, 0.1018, 0.6992], ["O", "4e", 0.5, 0.1957, 0.4636], ["O", "8f", 0.2735, 0.1547, 0.1023]], "relaxed_in": "r²SCAN", "starting_structure": "a measured one from the Crystallography Open Database"}, "ground_state": {"method": "r²SCAN", "program": "dft", "energy_above_hull_meV_per_atom": 0, "magnetic_order": "none"}, "notes_on_the_results": {"notes": ["A spectrum might not resolve the strongest and the line at 1101.3 cm⁻¹. As one line, they would have an efficiency of 21.6 × 10⁻⁹ per cm and steradian, but only vibrations that symmetry makes equal count as one line here.", "In the vibration at 1102 cm⁻¹, with the largest move of an atom taken as 0.1 Å, the first-order changes of length include +0.02 to +0.10 Å for C–O (1.28 to 1.31 Å long, and changing most at 1.29), −0.10 to 0.00 Å for Na–O (2.29 to 2.60 Å long, and changing most at 2.41) and −0.05 to 0.00 Å for Ca–O (2.39 to 2.56 Å long, and changing most at 2.51).", "For the three strongest lines, the sites with at least 15% of the kinetic energy are: O4 (67%) and O3 (31%) in the A1 line at 1102 cm⁻¹; O2 (62%) and O1 (35%) in the A1 line at 1084 cm⁻¹; O4 (58%) and O3 (29%) in the A1 line at 276 cm⁻¹. An element's sites are numbered in the structure's order.", "Polar modes are given at their transverse frequencies, with only the Raman area that is scattered within about 15 cm⁻¹ of those. Their longitudinal and oblique waves scatter at other frequencies, up to 1598 cm⁻¹, and are left out of the lines, the total and the shares."]}, "run_times": {"this_property": ["r²SCAN DFPT Γ-point phonons, permittivity and Born charges with their ground state (16 atoms, 48 k-points, further k-points of its own for the field's response): 28 s on 16 vCPUs (AMD EPYC).", "r²SCAN DFPT Raman tensors and χ⁽²⁾ with their ground state (16 atoms, 36 k-points, further k-points of its own for the field's response): 33 s on 16 vCPUs (AMD EPYC).", "Together these used 16 vCPU-minutes."]}}